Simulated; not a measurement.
{"formula": "Sc2Zn2Ga", "space_group": "P4/mbm", "property": "Bader charges", "method": {"name": "r²SCAN, with Bader's analysis of the density", "program": "our DFT code", "known_error": "In our tests on over 100 crystals, our DFT code's and VASP's mean charges of an element differed by 0.01 e in the median, and by about 0.3 e at most, in perchlorates, where our DFT code's match a calculation with all the electrons."}, "notes": ["A Bader charge is not an oxidation state: in a salt it's usually smaller, and in an alloy it also counts how the atoms share the space.", "Our own script averages the atoms' charges, and gives any maximum of the density on a bond between two like atoms of a non-metal or metalloid to those atoms.", "Electrons between the atoms, as in an electride, count as an atom's unless the density has a maximum there."], "structure": {"cell": {"a": 6.568, "c": 4.205}, "sites": [["Sc", "4g", 0.171, 0.671, 0], ["Zn", "4h", 0.3695, 0.8695, 0.5], ["Ga", "2b", 0, 0, 0.5]], "relaxed_in": "r²SCAN", "starting_structure": "a calculated one from the Alexandria database"}, "values": {"mean_charges_e": {"Sc": 1.48, "Zn": -1.07, "Ga": -0.82}, "mean_basin_volumes_Å3": {"Sc": 12.5, "Zn": 21.0, "Ga": 23.9}}, "ground_state": {"method": "r²SCAN", "program": "our DFT code", "energy_above_hull_meV_per_atom": 82, "magnetic_order": "none"}, "run_times": {"this_property": ["Our DFT code, r²SCAN single point with Bader charges (10 atoms, 504 k-points): 36 s on 4 vCPUs (Intel Xeon)."]}}